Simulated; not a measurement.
{"formula": "BaSnO3", "space_group": "Pm-3m", "property": "infrared spectrum", "method": {"name": "r²SCAN, from the harmonic vibrations at Γ and the Born charges", "program": "dft", "known_error": "In our tests of r²SCAN on 200 measured infrared and Raman lines of 41 crystals, half of the frequencies were within 1.6% and nine in ten within 7%, soft ones worst, but no intensity was compared with a measurement."}, "notes": ["By symmetry, the optical modes are 3T1u, seen in infrared spectra alone; and T2u, seen in neither.", "Only a few kinds of bond are examined in naming a mode's motion, so it may also stretch others.", "The lines are at their harmonic, transverse frequencies. Stability away from Γ wasn't calculated. Intensities are areas, averaged over directions and for a mole of the formula as it's written. A relative one has the largest as 100, and is null where symmetry forbids the line. Only the main shares of the kinetic energy are given.", "The values leave out spin–orbit coupling.", "The remaining notes are on the crystal's structure and ground state.", "The gap of an oxide of Zn, Cd, In or tetravalent Sn in r²SCAN is often half the real one."], "structure": {"cell": {"a": 4.131}, "sites": [["Ba", "1a", 0, 0, 0], ["Sn", "1b", 0.5, 0.5, 0.5], ["O", "3c", 0, 0.5, 0.5]], "relaxed_in": "r²SCAN", "starting_structure": "a calculated one from the Open Quantum Materials Database"}, "values": {"infrared_active_lines": 3, "strongest_line_cm-1": 247, "its_intensity_km_per_mol": 2074, "total_intensity_km_per_mol": 4039, "highest_polar_longitudinal_frequency_cm-1": 710, "lines": [{"frequency_cm-1": 132, "symmetry": "T1u", "relative_intensity": 17, "raman_active": false, "kinetic_energy": "Ba 55%, Sn 30%, O 15%"}, {"frequency_cm-1": 230, "symmetry": "T2u", "relative_intensity": null, "raman_active": false, "kinetic_energy": "O 100%"}, {"frequency_cm-1": 247, "symmetry": "T1u", "relative_intensity": 100, "raman_active": false, "kinetic_energy": "O 74%, Sn 26%"}, {"frequency_cm-1": 615, "symmetry": "T1u", "relative_intensity": 78, "raman_active": false, "kinetic_energy": "O 95%", "motion": "stretches Sn–O"}]}, "ground_state": {"method": "r²SCAN", "program": "dft", "energy_above_hull_meV_per_atom": 0, "magnetic_order": "none"}, "notes_on_the_results": {"notes": ["The Born charges, as means over directions and each element's atoms, are 2.74 for Ba, 4.44 for Sn and −2.39 for O. A line's dipole needn't follow from the mean Born charges, since their principal values run from −3.35 to −1.92 for O. A flat surface's strongest phonon polariton, at which the permittivity is −1, lies at 690 cm⁻¹, and most of its motion is that of lines of higher frequency than the one at 247 cm⁻¹.", "The remaining notes are on the crystal's structure and ground state.", "The crystal's relaxation began in space group I4/mcm with 10 atoms in the primitive cell, and ended within 0.03 Å of the higher symmetry of space group Pm-3m."]}, "run_times": {"this_property": ["r²SCAN DFPT Γ-point phonons, permittivity and Born charges with their ground state (5 atoms, 256 k-points, further k-points of its own for the field's response): 36 s on 4 vCPUs (AMD EPYC)."]}}